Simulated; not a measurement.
{"formula": "Zn5MnO4(BO3)2", "space_group": "Pmc2_1", "property": "relaxed structure and formation energy", "method": {"name": "r²SCAN+U (U = 1.7 eV on Mn)", "program": "dft", "known_error": "On oxides and halides with a U in our tests, it missed measured formation enthalpies by 0.03 eV per atom and volumes by 1% on average. Its competing phases and elements may have used any of our builds. Put on one zero, their energies agreed within 0.13 meV per atom in nine of ten, but about one magnetic run in fifty ended in another state."}, "notes": ["A learned potential took the relaxation's first steps, and DFT finished it. No distortion of lower symmetry was looked for, except any that an order of spins or orbitals brings, so the crystal may be unstable against one.", "The hull is built from a list of measured and predicted phases of these elements, in the same method. Most of those were relaxed by a learned potential and then loosely by DFT, which in a few left the potential's cell as it was.", "The energies of the metals with a U, and of O₂, F₂ and Cl₂, each have a shift that is fitted to measured formation enthalpies.", "The states at the Fermi level are averaged over about 0.1 eV.", "A label such as Zn1 counts that element's sites, in the structure's order.", "The formation energy is relative to hcp Zn, Mn's fitted energy, α-rhombohedral B and O₂'s fitted energy.", "r²SCAN+U can choose the wrong magnetic order, or give one to a crystal that really has none."], "caution": "Some of these results are doubtful; see the notes after them.", "structure": {"cell": {"a": 3.032, "b": 9.362, "c": 12.264}, "sites": [["Zn", "2a", 0, 0.2423, 0], ["Zn", "2a", 0, 0.2451, 0.2798], ["Zn", "2a", 0, 0.2411, 0.5606], ["Zn", "2b", 0.5, 0.0197, 0.16], ["Zn", "2b", 0.5, 0.229, 0.7749], ["Mn", "2b", 0.5, 0.4939, 0.3971], ["B", "2b", 0.5, 0.0261, 0.418], ["B", "2b", 0.5, 0.4891, 0.1442], ["O", "2a", 0, 0.131, 0.702], ["O", "2a", 0, 0.1555, 0.1371], ["O", "2a", 0, 0.367, 0.4239], ["O", "2a", 0, 0.3761, 0.8669], ["O", "2b", 0.5, 0.0983, 0.5152], ["O", "2b", 0.5, 0.1038, 0.3235], ["O", "2b", 0.5, 0.1231, 0.9186], ["O", "2b", 0.5, 0.3662, 0.6429], ["O", "2b", 0.5, 0.4133, 0.2426], ["O", "2b", 0.5, 0.4157, 0.0454]], "relaxed_in": "r²SCAN+U (U = 1.7 eV on Mn)", "before_relaxation": {"source": "a calculated one from the Materials Project", "space_group": "Pmc2_1", "cell": {"a": 3.098, "b": 9.468, "c": 12.47}, "sites": [["Zn", "2a", 0, 0.2394, 0], ["Zn", "2a", 0, 0.2417, 0.2783], ["Zn", "2a", 0, 0.2478, 0.5582], ["Zn", "2b", 0.5, 0.012, 0.1602], ["Zn", "2b", 0.5, 0.2379, 0.7746], ["Mn", "2b", 0.5, 0.493, 0.3938], ["B", "2b", 0.5, 0.0255, 0.4176], ["B", "2b", 0.5, 0.4798, 0.1408], ["O", "2a", 0, 0.14, 0.6999], ["O", "2a", 0, 0.146, 0.1365], ["O", "2a", 0, 0.365, 0.4208], ["O", "2a", 0, 0.3742, 0.8634], ["O", "2b", 0.5, 0.0996, 0.5134], ["O", "2b", 0.5, 0.1005, 0.3225], ["O", "2b", 0.5, 0.1231, 0.9182], ["O", "2b", 0.5, 0.3753, 0.6393], ["O", "2b", 0.5, 0.4046, 0.2377], ["O", "2b", 0.5, 0.4061, 0.0434]]}}, "values": {"formation_energy_eV_per_atom": -1.962, "energy_above_hull_meV_per_atom": 77, "band_gap_eV": 0.0, "states_at_fermi_level_per_eV_per_atom": 0.11, "unenhanced_sommerfeld_coefficient_mJ_per_K2_per_mol_of_atoms": 0.25, "density_g_per_cm3": 5.38, "volume_Å3_per_atom": 9.67, "magnetic_order": "ferromagnetic", "kind_of_order_is_decided_in_this_method": false, "net_moment_μB_per_formula_unit": 3.0, "dimensions_of_bonding": 3, "is_polar": true, "nearest_neighbours_Å": {"B–O": 1.35, "Zn–O": 1.87, "Mn–O": 1.95}, "neighbours": {"Zn1 and Zn2": "6 O at 1.87 to 2.29 Å [ZnO₆ octahedron, uneven bonds, angles 76 to 101°]", "Zn3": "6 O at 2.02 to 2.17 Å [ZnO₆ octahedron, angles 83 to 99°]", "Zn4": "6 O at 2.00 to 2.15 Å and 1 Zn at 2.72 Å [ZnO₆ octahedron, angles 82 to 103°]", "Zn5": "6 O (4 at 1.98 to 2.07 and 2 at 2.34 Å) and 1 Zn at 2.72 Å [ZnO₆ octahedron, uneven bonds, angles 81 to 100°]", "Mn": "6 O at 1.95 to 2.04 Å [MnO₆ octahedron, angles 79 to 102°]", "B1 and B2": "3 O at 1.35 to 1.40 Å", "O1": "5 Zn (2 at 1.98, 1 at 2.02 and 2 at 2.13 Å)", "O2": "4 Zn (1 at 1.87, 1 at 1.94 and 2 at 2.00 Å)", "O3": "2 Mn at 1.95 Å and 2 Zn at 2.05 and 2.10 Å", "O4": "2 Mn at 1.98 Å and 3 Zn (1 at 2.06 and 2 at 2.34 Å)", "O5, O6, O7 and O8": "1 B at 1.35 to 1.40 Å and 3 Zn at 2.02 to 2.17 Å", "O9 and O10": "1 B at 1.39 to 1.40 Å, 1 Mn at 2.01 to 2.04 Å and 2 Zn at 2.23 to 2.29 Å"}, "shortest_distances_of_other_pairs_Å": {"Zn–Mn": 3.0, "Mn–Mn": 3.03}, "lowest_mixture_of_other_formulas": [{"formula": "Zn4B6O13", "space_group": "I-43m", "share_of_atoms": 0.426, "formation_energy_eV_per_atom": -2.392, "structure_is_from": "the Materials Project"}, {"formula": "Zn2MnO4", "space_group": "P4_322", "share_of_atoms": 0.389, "formation_energy_eV_per_atom": -1.81, "structure_is_by_analogy": true}, {"formula": "ZnO", "space_group": "P6_3mc", "share_of_atoms": 0.185, "formation_energy_eV_per_atom": -1.71, "structure_is_from": "the Materials Project"}], "energy_above_that_mixture_meV_per_atom": 77}, "notes_on_the_results": {"notes": ["Through its 6 O, each Zn shares edges with 4 to 7 Zn and 0 to 2 Mn, and corners with 1 to 4 Zn (Zn–O–Zn 112 to 163°), 0 to 2 Mn and 2 to 4 B. Through its 6 O, Mn shares edges with 5 Zn and 2 Mn, and corners with 4 Zn and 2 B. Through its 3 O, B1 shares corners with 9 Zn. Through its 3 O, B2 shares corners with 7 Zn and 2 Mn.", "No other structure of this formula was found to lie lower.", "The magnetic order is undecided, since the lowest states are too close to rank with confidence.", "Occupations of the d shells' natural orbitals, out of 1 for each spin, with U = 1.7 eV on Mn: Mn, majority 1.00 × 2, 0.99, 0.66, 0.56 and minority 0.28, 0.24, 0.09, 0.08, 0.07.", "The electrons with a U may settle in several states, and this is the lowest that a search found in this cell.", "Its Fermi level lies about 1.4 eV below a gap of about 0.4 eV, with 4 holes between them for every 36 atoms.", "The crystal comes out as a metal with its U, which suits insulators: a U favours moments, and an order of charges or orbitals that would open a gap can be missed."]}, "run_times": {"relaxation_and_ground_state": ["The learned potential PET-OMat, first guess at the structure, which DFT may not use (36 atoms): 11 s on 4 vCPUs (Intel Xeon).", "r²SCAN+U single point, 8 runs (36 atoms, spin-polarised): from 30 s to 39 s (both of those: 20 k-points, light settings) on 4 vCPUs (AMD EPYC), summing to 4.7 min.", "r²SCAN+U single point, 25 runs (spin-polarised): from 26 s (36 atoms, 108 k-points, light settings) to 4.5 min (72 atoms, 128 k-points) on 16 vCPUs, summing to 35 min.", "r²SCAN+U search for the lowest filling of the orbitals, 2 runs (36 atoms, 10 k-points, spin-polarised, light settings): 37 to 49 s each on 4 vCPUs (AMD EPYC).", "r²SCAN+U relaxation, 3 runs (spin-polarised): from 89 s (36 atoms, 108 k-points, 6 steps) to 4.4 min (72 atoms, 54 k-points, 8 steps) on 16 vCPUs (AMD EPYC), summing to 7.7 min.", "r²SCAN+U single point with band energies, 2 runs (36 atoms, 256 k-points, spin-polarised): 75 s (bands at 16 k-points) and 2.3 min (bands at 147 k-points) on 16 vCPUs (AMD EPYC).", "Together these used 13 vCPU-hours."]}}